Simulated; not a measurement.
{"formula": "Ti3Ru4Zn", "space_group": "R-3m", "property": "surface energy and work function", "of": {"face": "(0 1 -1 2)", "terminations": ["half a plane of Ru, with 2 Ti at 0.88 Å beneath it as cut", "half a plane of Ru, with TiZn at 0.86 Å beneath it as cut"]}, "method": {"name": "r²SCAN on a slab", "program": "dft", "known_error": "In our r²SCAN tests, work functions were 0.2 eV too low on average and up to 0.7 (37 faces of 16 crystals), and five elements' mean surface energies within 21% of measurement; compounds' are untested."}, "notes": ["The surface stress is rough: in our test on one face of a metal, it went from 0.8 to 1.9 N/m with the mesh and the thickness.", "The cut leaves half of one plane on each side, and a face that ends in a whole plane can have very different values.", "The cut breaks 28.1 Ti–Ru (2.58 to 2.69 Å), 18.8 Ru–Ru (3.01 to 3.13 Å), 9.4 Ru–Zn (2.63 to 2.67 Å), 9.4 Ti–Ti (3.11 Å) and 9.4 Ti–Zn (2.98 Å) bonds per nm², for the two new faces together.", "The slab's two sides differ, so its energy and stress are their means, and any pair of numbers is in the order of the terminations.", "The slab is bare and stoichiometric. A learned potential (PET-OMat) chose its cut and starting positions, from which r²SCAN relaxed it, with its middle held. A reconstruction may have been missed, and no other thickness was tried."], "structure": {"cell": {"a": 4.319, "c": 20.926}, "sites": [["Ti", "3a", 0, 0, 0], ["Ti", "6c", 0, 0, 0.2447], ["Ru", "6c", 0, 0, 0.1216], ["Ru", "6c", 0, 0, 0.3742], ["Zn", "3b", 0, 0, 0.5]], "relaxed_in": "r²SCAN", "starting_structure": "a guess, made by putting other elements into another crystal's structure, and relaxing or resizing it with learned potentials", "slab": {"atoms": 24, "thickness_A": 10.6, "surface_cell": {"a": 4.32, "b": 7.41, "gamma": 90.0}}}, "values": {"mean_surface_energy_J_per_m2": 2.78, "work_function_eV": [3.87, 4.14], "mean_tensile_surface_stress_averaged_over_directions_N_per_m": 2.0, "outer_atoms_move_out_from_slab_middle_A": [{"Ru": -0.29}, {"Ru": -0.32}]}, "ground_state": {"method": "r²SCAN", "program": "dft", "energy_above_hull_meV_per_atom": 4, "magnetic_order": "none"}, "notes_on_the_results": {"notes": ["Another cut of this face gives 2.91 J/m², as the mean of its two sides.", "Another cut of this face gives 2.78 J/m²."]}, "run_times": {"this_property": ["The learned potential PET-OMat, first guess at the structure, which DFT may not use (8 atoms): 8 s on 4 vCPUs (AMD EPYC).", "The learned potential PET-OMat, screening and relaxations of candidate slabs, 4 runs (at most 112 atoms): from 34 s (1 face) to 1.9 min (15 faces) on 16 vCPUs, summing to 3.9 min.", "r²SCAN relaxation in a fixed cell, 7 runs (cell with vacuum): from 15 s (16 atoms, 81 k-points, 5 steps) to 77 s (48 atoms, 27 k-points, 5 steps) on 16 vCPUs, summing to 5.5 min.", "r²SCAN single point, 2 runs: 72 s (16 atoms, 169 k-points, cell with vacuum) and 90 s (8 atoms, 1,690 k-points) on 4 vCPUs (Intel Xeon).", "r²SCAN single point, 10 runs: from 24 s (8 atoms, 1,872 k-points) to 2.0 min (16 atoms, 1,040 k-points) on 16 vCPUs, summing to 7.4 min.", "Together these used 4.7 vCPU-hours.", "These runs were for 7 cuts of its faces together."]}}